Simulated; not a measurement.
{"reaction": "[AuCl(H₂O)₃]²⁺ + Cl⁻ ⇌ [AuCl₂(H₂O)₂]⁺ + H₂O", "what": "Binding of Cl⁻, to give Au(III) with 2 × chloride, at a net charge of +1", "ligand": {"name": "chloride", "as_a_neutral_molecule": "HCl", "SMILES_without_its_movable_protons,_and_with_its_donors_numbered": "[Cl-:1]"}, "about": "An equilibrium in water at 25 °C and infinite dilution, of the sort that decides what wet etches, cleans and polishes dissolve and keep in solution. A complex here has one central atom, and is given in its lowest form found, with whatever number of bound waters that has. Ions and ligands are crossed to fill series, so many of these species would really precipitate, polymerise or react further, or form too slowly to be seen, and none of that is considered.", "series": ["Binding of Cl⁻, to give M(III) with 2 × chloride, at a net charge of +1", "Binding of L, with a charge of −1, to give Au(III) with 2 × L, at a net charge of +1", "Binding of Cl⁻, to give Au(III) with n × chloride, at a net charge of +3 − n"], "method": {"solvent": "There are two models of the water, both inside a continuum. The fuller one gives each solute 12 explicit outer waters, beyond any that are bound to its centre. The other has no outer waters. The continuum has no hydrogen bonds, and hydrates small or highly charged ions too weakly, so without outer waters a reaction that neutralises charge is often too favourable by many powers of ten.", "structures": "The learned potential OrbMol-v2, with a cheap continuum and corrections from DFT, searched the number of bound waters, the donors, the protons' places, the shape and the conformation. The lowest forms were then relaxed in B3LYP-D4 by PySCF, in C-PCM water with SMD's radii, with def2-SVP on H to F, def2-TZVP on heavier atoms (less the main groups' f functions), and diffuse functions on N, chalcogens and halogens. They were ranked by their free energy in ωB97M-V, the main method, less 8 kJ/mol for each bound water, which is our estimate of its gain from outer waters. The lowest was given outer waters, as were any close second and any likely form with one or two more bound waters, which may last only among outer ones. The lowest of those was then taken, by that method and the potential's vibrations, or by DFT's own where those were in doubt. It's used in every method. The model with no outer waters uses the form from which that cluster was begun, which needn't be its own lowest. Except under its clusters, a species is described below as it is with no outer waters.", "outer_waters": "The learned potential searched about 250 arrangements of the outer waters on that form, and B3LYP-D4 relaxed the whole of the likeliest cluster in which the solute keeps its protons and ligands. Its vibrations are from one-sided differences of DFT's forces, less the potential's estimate of their anharmonic error. A solute X has the chemical potential of X(H₂O)₁₂, less that of (H₂O)₁₂ at a twelfth of the liquid's concentration. One minimum so stands for the liquid's many arrangements. Bound waters may come off as it relaxes, which leaves more than 12 outer ones, and those further ones are subtracted at water's own chemical potential. The solute's conformation isn't searched again among the waters, so it may keep an inner hydrogen bond that they would really open. A free ligand, or an ion with only water's ligands, usually has the mean of two or three independent searches. Any CCSD(T) value with outer waters is ωB97M-V's, plus what CCSD(T) changes in the reaction without them, in which each proton is for this counted as H₃O⁺ less H₂O. There is none if a species has another form among the waters.", "free_energies": "All methods share the terms for nuclear motion: a rigid rotor with B3LYP-D4's unscaled harmonic vibrations, from differences of its forces, with Grimme's free-rotor entropy for modes under about 100 cm⁻¹. Small imaginary wavenumbers, which waters' nearly free turns often give, count as real. The terms include the spin's multiplicity and the symmetry number, which for a complex and its clusters is that of its donors on the nearest ideal polyhedron, halved if it's chiral and its ligand isn't. A linear complex has the whole molecule's, if that is larger. Other forms, conformers and orbital degeneracy aren't counted. Solutes are at 1 mol/L, and water is the pure liquid.", "energies": "Final energies are single points by PySCF, in the def2-TZVPD basis with density fitting, in SMD's continuum of water at 25 °C, with SMD18's radii for Br and I and at least 2 Å for each metal. Elements past Kr have def2's scalar-relativistic core potentials, and there is no other relativity, no spin–orbit coupling and no counterpoise correction. The second continuum is C-PCM, with 1.2 times the van der Waals radii (1.32 Å for H, and at least 2.4 Å for metals) and no surface tensions. The values in a vacuum are on the same structures. There most ions with two or more negative charges don't bind their last electrons, which only the basis holds in. CCSD(T) is a composite estimate of its basis limit in a vacuum, with ωB97M-V's solvation energy added: Hartree–Fock in quadruple zeta, MP2's correlation extrapolated from triple and quadruple zeta (both by PySCF), and Psi4's DLPNO-CCSD(T) less its local MP2 in triple zeta, with its normal cut-offs, but for a tight one on pairs and looser ones on triples. The bases are jun-cc-pV(n+d)Z for H, B to F and Al to Cl, cc-pwCVnZ for the d block, and aug-cc-pwCVnZ less its highest diffuse shell for the heavier p block, with core potentials from Cu on. The d block's outer cores and the heavier p block's d shells are correlated, and other cores are frozen. On 14 small reactions of ours, the local approximation was 0.014 eV (0.6% of their mean size) from canonical CCSD(T) on average, and at most 0.04 eV (3%), and bound every complex a little too weakly.", "water": "With outer waters, a water molecule's chemical potential is the step from (H₂O)₁₂ to (H₂O)₁₃, by the means of about 16 searches of each. Without them, it's that of one molecule in the continuum, at 55.34 mol/L.", "properties": "Charges, spins and Wiberg's bond orders are of ωB97M-V's orbitals in SMD, in intrinsic atomic orbitals that are built on the free atoms' Hartree–Fock orbitals. The frontier levels are that calculation's too, where the lowest empty one is often a diffuse state, and the dipole is about the centre of mass.", "tests": "Of 464 species that were searched again with twice the starts, 13 came out over 14 kJ/mol lower with outer waters, which is 2.5 powers of ten in a constant, and 13 as much higher. The largest fall was 25 kJ/mol. Of 925 searches of outer waters on ions that had several, 1 ended over 25 kJ/mol above their middle one, or the lower of two. Such a stray is left out, but wouldn't be noticed in a complex with a ligand, which nearly always has only one. In 189 reactions with no outer waters, ωB97M-V/def2-QZVPPD was 2.9 kJ/mol from the main method on average (4.2% of their free energies' mean size). In 189 reactions with no outer waters, ωB97M-V by Psi4 was 0.9 kJ/mol from the main method on average (1.3% of their free energies' mean size).", "runs": "The runs below include those on rival forms, whose warnings needn't apply to the forms that are used."}, "results": [{"model": "with 12 outer waters", "equation": "[AuCl(H₂O)₃]²⁺ + Cl⁻ ⇌ [AuCl₂(H₂O)₂]⁺ + H₂O", "known_error": "Against 553 binding constants that were measured, or follow from measured constants, ωB97M-V's values with 12 outer waters were 2.5 powers of ten off on average (50% of their mean size), with a mean error of +1.8. The other methods' average misses were: PBE0-D3(BJ) 3.3, r²SCAN-D4 2.9, CCSD(T) 2.5 (on 131). Between like-charged cases that differ only in the ion or the ligand, the 2741 changes were off by 67% of their measured mean size, and 92% of the 1754 of a power of ten or more had the right sign. Within one oxidation state, the 2708 changes were off by 67% of their measured mean size, and 92% of the 1736 of a power of ten or more had the right sign. The check of ωB97M-V, whose marks were 2 powers of ten, 50% and 85%, was missed. For the 270 with a ligand that we class, like this one, as binding by one donor, the mean error was +0.3, with a standard deviation of 1.9. For the 137 with this case's charges, the mean error was +1.3, with a standard deviation of 2.0. For the 39 with this ligand, the mean error was −1.0, with a standard deviation of 2.0. Too few have this ion to give an error for those.", "scatter": "Independent searches of one solute's outer waters scatter by about 6 kJ/mol, which here is a standard deviation of about 1.5 in the value.", "log₁₀ K of binding": {"ωB97M-V": 7.8, "PBE0-D3(BJ)": 6.4, "r²SCAN-D4": 5.6, "CCSD(T)": 10.1}, "agreement": "The 4 methods agree in sign, and span 4.5, or 58% of ωB97M-V's value. They share the structures and the model of the water, whose errors aren't in that spread."}, {"model": "with no outer waters", "equation": "[AuCl(H₂O)₃]²⁺ + Cl⁻ ⇌ [AuCl₂(H₂O)₂]⁺ + H₂O", "known_error": "Against 553 binding constants that were measured, or follow from measured constants, ωB97M-V's values with no outer waters were 9.3 powers of ten off on average (185% of their mean size), with a mean error of +9.3. The other methods' average misses were: PBE0-D3(BJ) 10.0, r²SCAN-D4 10.1, LC-ωPBE-D3(BJ) 10.4, CCSD(T) 9.1 (on 188). Between like-charged cases that differ only in the ion or the ligand, the 2741 changes were off by 121% of their measured mean size, and 93% of the 1754 of a power of ten or more had the right sign. Within one oxidation state, the 2708 changes were off by 120% of their measured mean size, and 93% of the 1736 of a power of ten or more had the right sign. The check of ωB97M-V, whose marks were 2 powers of ten, 50% and 85%, was missed. For the 270 with a ligand that we class, like this one, as binding by one donor, the mean error was +6.9, with a standard deviation of 5.1. For the 137 with this case's charges, the mean error was +7.7, with a standard deviation of 4.2. For the 39 with this ligand, the mean error was +8.3, with a standard deviation of 4.2. Too few have this ion to give an error for those.", "log₁₀ K of binding": {"ωB97M-V": 25.4, "PBE0-D3(BJ)": 26.5, "r²SCAN-D4": 26.1, "LC-ωPBE-D3(BJ)": 25.5, "CCSD(T)": 27.7}, "agreement": "The 5 methods agree in sign, and span 2.3, or 9% of ωB97M-V's value. They share the structures and the model of the water, whose errors aren't in that spread.", "in_another_continuum": {"ωB97M-V in C-PCM": 29.4}}], "free_energy's_parts_kJ_per_mol": {"ωB97M-V energy in a vacuum": -1088.1, "ωB97M-V SMD solvation": 952.6, "B3LYP-D4 nuclear motion, with spin and symmetry": -9.3, "total with no outer waters": -144.7, "ωB97M-V change to the model with outer waters": 100.2, "total with 12 outer waters": -44.5}, "species": [{"species": "[AuCl(H₂O)₃]²⁺", "spin": "singlet", "spins_tried": ["singlet"], "coordination_number": 4, "shape": "square planar", "opposite_each_other": ["Cl and H₂O", "H₂O and H₂O"], "bonds_to_the_centre": [{"donor": "Cl", "B3LYP-D4_lengths_Å": [2.27], "ωB97M-V_bond_orders": [0.65]}, {"donor": "H₂O", "B3LYP-D4_lengths_Å": [2.015, 2.019, 2.074], "ωB97M-V_bond_orders": [0.4, 0.39, 0.28]}], "ωB97M-V_charges_e": {"Au": 1.47, "Cl": -0.36, "H₂O, on average": 0.3}, "most_positive_proton": {"on": "O", "ωB97M-V_charge_e": 0.481, "B3LYP-D4_bond_length_Å": 0.982}, "ωB97M-V_levels_eV": {"highest filled": -11.778, "lowest empty": -3.119}, "ωB97M-V_dipole_D": 12.34, "ωB97M-V_SMD_solvation_energy_kJ_per_mol": -1056.5, "CCSD_T1_diagnostic": 0.0145, "B3LYP-D4_zero_point_energy_kJ_per_mol": 206.9, "symmetry_number": 2, "searched": {"relaxations by the learned potential": 264, "constitutions ranked by DFT": 3, "forms that DFT began to relax": 5}, "its_clusters_with_outer_waters": [{"hydrogen_bonds_given_to_the_outer_waters": 6, "hydrogen_bonds_taken_from_them": 1, "ωB97M-V_charge_on_them_e": 0.82, "B3LYP-D4_bonds_to_the_centre_Å": {"Cl": [2.288], "H₂O": [2.005, 2.006, 2.051]}, "ωB97M-V_chemical_potential_less_that_with_no_outer_waters_kJ_per_mol": -111.0}]}, {"species": "Cl⁻", "spin": "singlet", "ωB97M-V_most_negative_donor's_charge_e": -1.0, "ωB97M-V_levels_eV": {"highest filled": -8.9, "lowest empty": 2.17}, "ωB97M-V_dipole_D": 0.0, "ωB97M-V_SMD_solvation_energy_kJ_per_mol": -269.7, "CCSD_T1_diagnostic": 0.0066, "B3LYP-D4_zero_point_energy_kJ_per_mol": 0.0, "symmetry_number": 1, "its_clusters_with_outer_waters": [{"hydrogen_bonds_given_to_the_outer_waters": 0, "hydrogen_bonds_taken_from_them": 4, "ωB97M-V_charge_on_them_e": -0.25, "ωB97M-V_chemical_potential_less_that_with_no_outer_waters_kJ_per_mol": -32.2}, {"hydrogen_bonds_given_to_the_outer_waters": 0, "hydrogen_bonds_taken_from_them": 4, "ωB97M-V_charge_on_them_e": -0.27, "ωB97M-V_chemical_potential_less_that_with_no_outer_waters_kJ_per_mol": -30.5}, {"hydrogen_bonds_given_to_the_outer_waters": 0, "hydrogen_bonds_taken_from_them": 4, "ωB97M-V_charge_on_them_e": -0.26, "ωB97M-V_chemical_potential_less_that_with_no_outer_waters_kJ_per_mol": -31.9}]}, {"species": "[AuCl₂(H₂O)₂]⁺", "spin": "singlet", "spins_tried": ["singlet"], "coordination_number": 4, "shape": "square planar", "opposite_each_other": ["Cl and H₂O", "Cl and H₂O"], "bonds_to_the_centre": [{"donor": "Cl", "B3LYP-D4_lengths_Å": [2.269, 2.269], "ωB97M-V_bond_orders": [0.62, 0.62]}, {"donor": "H₂O", "B3LYP-D4_lengths_Å": [2.089, 2.09], "ωB97M-V_bond_orders": [0.26, 0.26]}], "ωB97M-V_charges_e": {"Au": 1.3, "Cl, on average": -0.38, "H₂O, on average": 0.24}, "most_positive_proton": {"on": "O", "ωB97M-V_charge_e": 0.468, "B3LYP-D4_bond_length_Å": 0.978}, "ωB97M-V_levels_eV": {"highest filled": -11.3, "lowest empty": -2.807}, "ωB97M-V_dipole_D": 11.5, "ωB97M-V_SMD_solvation_energy_kJ_per_mol": -342.8, "CCSD_T1_diagnostic": 0.0142, "B3LYP-D4_zero_point_energy_kJ_per_mol": 140.3, "symmetry_number": 2, "searched": {"relaxations by the learned potential": 264, "constitutions ranked by DFT": 4, "forms that DFT began to relax": 5}, "B3LYP-D4_harmonic_wavenumbers_cm⁻¹": "30i 73 115 151 157 172 193 361 369 435 445 660 699 823 846 1583 1589 3652 3657 3724 3729", "B3LYP-D4_atoms_Å": "Au 0.000 0.000 0.000; Cl -0.928 -1.940 -0.725; Cl -0.444 -0.562 2.153; O 0.931 1.766 0.619; O 0.429 0.625 -1.946; H 0.802 1.971 1.567; H 1.242 0.210 -2.300; H 0.595 2.540 0.123; H -0.282 0.430 -2.588", "its_clusters_with_outer_waters": [{"hydrogen_bonds_given_to_the_outer_waters": 4, "hydrogen_bonds_taken_from_them": 1, "ωB97M-V_charge_on_them_e": 0.5, "B3LYP-D4_bonds_to_the_centre_Å": {"Cl": [2.287, 2.291], "H₂O": [2.046, 2.051]}, "ωB97M-V_chemical_potential_less_that_with_no_outer_waters_kJ_per_mol": -51.4}], "the_first_cluster's_B3LYP-D4_atoms_Å": "Au 0.000 0.000 0.000; Cl 0.998 -1.609 -1.290; Cl 1.539 -0.295 1.666; O -0.920 1.450 1.121; O -1.413 0.341 -1.441; H -1.923 1.249 1.105; H -1.009 0.438 -2.389; H -0.746 2.335 0.632; H -2.144 -0.363 -1.368; O 0.402 -1.006 -5.428; H 0.725 -0.658 -6.275; H -0.317 -1.610 -5.673; O -4.638 3.045 0.262; H -4.008 3.100 -0.499; H -5.516 2.945 -0.137; O -2.657 2.954 -1.650; H -1.907 3.394 -1.185; H -2.426 2.009 -1.546; O -0.378 3.550 -0.255; H 0.303 3.222 -0.898; H 0.004 4.337 0.208; O -2.458 -0.967 3.084; H -3.100 -1.248 3.753; H -2.918 -0.276 2.560; O -3.273 -1.284 -0.790; H -2.864 -1.947 -0.166; H -3.882 -1.766 -1.369; O -3.422 0.786 1.139; H -3.545 0.126 0.423; H -3.969 1.574 0.885; O 0.682 5.718 1.036; H 0.160 6.528 0.914; H 0.720 5.596 1.998; O -1.988 2.961 -4.344; H -2.313 3.050 -3.415; H -2.778 2.766 -4.871; O 1.351 2.426 -2.036; H 0.827 1.882 -2.668; H 1.849 3.046 -2.590; O -2.111 -2.810 1.076; H -2.185 -2.194 1.848; H -1.160 -2.914 0.924; O -0.350 0.910 -3.647; H -0.941 1.586 -4.066; H -0.105 0.237 -4.331"}], "run_times": ["a search by a learned potential (OrbMol-v2, with a cheap continuum), with single points by B3LYP-D4 in C-PCM water in PySCF, 3 runs (3 to 11 atoms): 18 to 93 s each on 8 vCPUs (AMD EPYC).", "relaxation of the likeliest forms by B3LYP-D4 in C-PCM water, in PySCF, 3 runs (3 to 11 atoms): 17 to 429 s each on 4 vCPUs (AMD EPYC).", "a search by a learned potential (OrbMol-v2, with a cheap continuum), with single points and forces by B3LYP-D4 in C-PCM water in PySCF, 2 runs (9 to 11 atoms): 74 to 104 s each on 8 vCPUs (AMD EPYC).", "vibrations by B3LYP-D4 in C-PCM water, in PySCF, 3 runs (3 to 11 atoms): 5 to 425 s each on 4 vCPUs (AMD EPYC).", "def2-TZVPD single points in PySCF, in four functionals in SMD water, and in ωB97M-V also in C-PCM and a vacuum, 10 runs (1 to 11 atoms): 9 to 192 s each on 4 vCPUs (AMD EPYC).", "a search of outer waters by a learned potential (OrbMol-v2, with a cheap continuum), 5 runs (37 to 47 atoms): 419 to 860 s each on 32 vCPUs (AMD EPYC, Intel Xeon).", "relaxation with outer waters by B3LYP-D4 in C-PCM water, in PySCF, 5 runs (37 to 47 atoms): 310 to 876 s each on 16 vCPUs (AMD EPYC, Intel Xeon).", "vibrations with outer waters by B3LYP-D4 in C-PCM water, in PySCF, 7 runs (37 to 47 atoms): 642 to 1,429 s each on 32 vCPUs (AMD EPYC, Intel Xeon).", "def2-TZVPD single points in PySCF, in three functionals in SMD water, 2 runs (45 to 47 atoms): 894 to 924 s each on 16 vCPUs (AMD EPYC).", "single point by B3LYP-D4 in C-PCM water, in PySCF (1 atoms): 11 s on 4 vCPUs (AMD EPYC).", "def2-TZVPD single points in PySCF, in three functionals in SMD water, 3 runs (37 atoms): 535 to 639 s each on 8 vCPUs (AMD EPYC, Intel Xeon)."]}